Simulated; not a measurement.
{"formula": "InTaO4", "space_group": "C2/m", "property": "large polarons", "method": {"name": "r²SCAN, by Fröhlich's model and Feynman's solution of it, from the band masses, the Born charges and the vibrations at Γ", "program": "dft", "known_error": "In our tests on six simple semiconductors and halides, the electrons' coupling lay within 20% of the value that follows from measurements in five (listed by Devreese, arXiv:cond-mat/0004497) and was half of it in CuCl (whose measured phonon we took from memory), and holes, edges of d or f bands and compounds of Pb, Bi or Po weren't tested."}, "notes": ["Spin–orbit coupling is left out. Where an edge is made of the levels of In or Ta, other than s levels, it can change that carrier's mass severalfold, and the other values change with the mass.", "Masses are in electron masses, at the polar phonons' energy from each band edge, and α is the Fröhlich coupling. The model leaves out short-range forces, which can trap a carrier whatever its α.", "Here k is in the reciprocal vectors of the cell that is given.", "The remaining notes are on the crystal's structure and ground state.", "In a wide-gap oxide of Ti, V, Nb, Ta, Mo or W, the gap in r²SCAN is typically 0 to 15% below the measured edge of absorption, by our tests."], "caution": "Some of these results are doubtful; see the notes after them.", "structure": {"cell": {"a": 13.255, "b": 3.889, "c": 6.949, "beta": 107.44}, "sites": [["In", "4i", 0.1928, 0, 0.2952], ["Ta", "4i", 0.0994, 0, 0.7135], ["O", "4i", 0.0509, 0, 0.3726], ["O", "4i", 0.1311, 0, 0.9861], ["O", "4i", 0.2465, 0, 0.6477], ["O", "4i", 0.3739, 0, 0.3069]], "relaxed_in": "r²SCAN", "starting_structure": "a calculated one from the Alexandria database"}, "values": {"electron_frohlich_coupling": 2.18, "electron_polaron_binding_meV": 162, "electron_polaron_mass_m_e": 1.1, "hole_frohlich_coupling": 5.59, "hole_polaron_binding_meV": null, "hole_polaron_mass_m_e": null, "mean_longitudinal_polar_phonon_meV": 72}, "ground_state": {"method": "r²SCAN", "program": "dft", "energy_above_hull_meV_per_atom": 55, "magnetic_order": "none"}, "notes_on_the_results": {"notes": ["ε∞ is 3.92 and ε₀ is 14.5, and 1/ε∞ − 1/ε₀, as a mean over directions, is 0.184. The longitudinal polar modes that screen most lie between 34 and 118 meV. One mean stands for them only roughly.", "Electrons, at Γ: the conductivity mass is 0.70, and α uses ⟨√m⟩² = 0.71. Summed over the polar modes, α is 2.18, and with a mean phonon of 72 meV the length √(ħ/2mω) is 8.7 Å. The polaron is bound by 162 meV, and its mass is 1.1.", "Holes, at a point near k = (0, 0.5, 0): the conductivity mass is 3.1, and α uses ⟨√m⟩² = 4.6. Summed over the polar modes, α is 5.59, and with a mean phonon of 71 meV the length √(ħ/2mω) is 3.4 Å. The polaron is bound by 441 meV, and its mass is 72. With the band's anisotropy, the coupling is taken to add to the polaron's mass as α = 7.58 would in a round band. By direction and band, the masses run from about 1.5 to 31 or more, so one mass stands for them only roughly. The polaron's binding and mass count as no value, since so strongly coupled a carrier may well trap itself and hop, which a large polaron's model doesn't describe.", "The remaining notes are on the crystal's structure and ground state.", "The crystal lies 55 meV per atom above another structure of this formula, a measured one (COD 4329321) in space group P2/c."]}, "run_times": {"this_property": ["r²SCAN DFPT Γ-point phonons, permittivity and Born charges with their ground state (12 atoms, 72 k-points, further k-points of its own for the field's response): 15 s on 16 vCPUs (AMD EPYC).", "r²SCAN single point with band energies, 2 runs (12 atoms, 72 k-points): 6 s (bands at 196 k-points) and 7 s (bands at 105 k-points) on 16 vCPUs (AMD EPYC).", "Together these used 7.5 vCPU-minutes."]}}